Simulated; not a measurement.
{"material": "amorphous Si₀.₆Al₀.₄O₀.₇₂N₀.₇₂ on GaAs", "family": "amorphous insulators on silicon, germanium and other cubic channels", "design": {"channel": "GaAs", "host": "Si", "guest": "Al", "share": 0.4, "nitrogen": 0.5}, "what": "one periodic stack of amorphous Si₀.₆Al₀.₄O₀.₇₂N₀.₇₂ and GaAs(001), with two interfaces", "formula": "Al27Ga48As40N53O53Si40", "method": "A stack is periodic, with two abrupt interfaces on GaAs(001), and has no native oxide, interlayer, hydrogen or fixed charge. Both of the channel's faces end in Ga. The insulator has just enough extra anions to take the electrons of the faces' cut bonds. The insulator was melted and quenched between the faces by the learned potential PET-MAD, with every mass set to 25 u, under restraints that keep the channel whole, its back bonds free of anions, the anions apart and the film unpolarised. Then r²SCAN relaxed it for up to about eight steps at one k-point, with the channel's inner planes held, and lined up the two sides by the potentials at their atoms. The insulator's edges are medians over 6 cells of the glass alone, which PET-MAD quenched and r²SCAN relaxed. They are from PBE0 with 1/ε∞ of exact exchange, in one snapshot of PET-MAD's zero-point and 300 K vibrations. The channel's edges are HSE06's at r²SCAN's lattice, with the valence edge raised as spin–orbit coupling raises r²SCAN's. The code is our DFT code, but for the channel's lattice and spin–orbit shift and the glass's ε∞, which are VASP's.", "check_against_measurements": {"summary": "This method failed its check, against internal photoemission from one group on 12 channels and photoemission from seven groups on silicon. Between channels, a change in the insulator's conduction edge over the channel's valence edge was 0.68 eV off (root mean square), where 0.5 was allowed and predicting no change gives 0.70. A change of insulator was 0.69 eV off for electrons, against 0.64, and 0.87 for holes, against 0.92. Without silica, both were about twice as far off as predicting no change. Against internal photoemission, the conduction edges of insulators other than silica lay 0.5 eV too low on silicon, on average, and 0.5 eV too high on germanium. Barriers for holes were 0.7 eV too high on average, and Al₂O₃'s and HfO₂'s on silicon 0.9 to 2.3 eV too high. Nine of the alloy channels weren't compared, SiGe among them. The channel's gap, which the barrier for electrons subtracts, is unchecked, as are the density, the permittivity and the bonds.", "properties": {}}, "caveats": ["The potential feels no long-range field, and it sets where the ions near the interface end up, and so the interface's dipole. Melting eight pairs again in r²SCAN moved their mean barriers by up to 0.7 eV, and the standard errors leave that out.", "A stack has a gap if r²SCAN gives it over 0.3 eV at its one k-point. The others are averaged in, and the mean is unsound if they are the majority.", "By our own rule, a cell is partly crystallised if its cations' strongest Bragg peak is over half a perfect crystal's. Glassy ones have 0.15 to 0.4 of it, and some lie between.", "The hybrid's gaps of these glasses can miss those of real films by about 2 eV either way. Silica's is 9.9 eV against a measured 8.9 (Afanas'ev and Stesmans, 2000)."], "this_stack": {"electron_barrier_ev": 2.583, "hole_barrier_ev": 2.022, "r2scan_gap_at_one_k_point_ev": 1.078}, "mean_of_all_stacks": {"electron_barrier_ev": 2.521, "hole_barrier_ev": 2.083, "percent_with_a_gap": 80.0}, "partly_crystallised": false, "strongest_bragg_peak_of_the_cations": 0.232, "mean_atom_of_the_channel_faces": {"bonds_to_insulator_anions": 1.688, "bonds_to_insulator_cations": 0.188, "bonds_along_the_face": 0.0, "share_with_under_four_bonds": 0.312}, "largest_force_left_ev_angstrom": 0.063, "quench_ps": 14.1, "structure_from_learned_potential": {"lattice_angstrom": [[11.336, 0.0, 0.0], [0.0, 11.336, 0.0], [0.0, 0.0, 33.248]], "sites_fractional": [["Ga", 0.0444, 0.9894, 0.4267], ["Ga", 0.2898, 0.2946, 0.4249], ["Ga", 0.0311, 0.5445, 0.4292], ["Ga", 0.2496, 0.7481, 0.4186], ["Ga", 0.468, 0.9605, 0.4285], ["Ga", 0.8159, 0.3386, 0.4424], ["Ga", 0.5322, 0.5409, 0.4183], ["Ga", 0.7219, 0.7424, 0.4071], ["As", 0.1312, 0.3899, 0.3872], ["As", 0.3813, 0.1301, 0.3881], ["As", 0.1338, 0.8755, 0.3753], ["As", 0.3756, 0.6236, 0.3787], ["As", 0.6466, 0.3795, 0.3888], ["As", 0.8922, 0.1367, 0.3991], ["As", 0.6165, 0.8976, 0.3778], ["As", 0.8854, 0.634, 0.381], ["Ga", 0.0052, 0.2506, 0.3456], ["Ga", 0.2584, 0.0133, 0.3399], ["Ga", 0.0006, 0.7545, 0.3373], ["Ga", 0.2508, 0.4992, 0.3391], ["Ga", 0.5087, 0.2545, 0.3439], ["Ga", 0.7618, 0.0161, 0.3432], ["Ga", 0.5022, 0.754, 0.3386], ["Ga", 0.7555, 0.503, 0.3408], ["As", 0.125, 0.125, 0.2984], ["As", 0.375, 0.375, 0.2984], ["As", 0.125, 0.625, 0.2984], ["As", 0.375, 0.875, 0.2984], ["As", 0.625, 0.125, 0.2984], ["As", 0.875, 0.375, 0.2984], ["As", 0.625, 0.625, 0.2984], ["As", 0.875, 0.875, 0.2984], ["Ga", 0.0, 0.0, 0.2557], ["Ga", 0.25, 0.25, 0.2557], ["Ga", 0.0, 0.5, 0.2557], ["Ga", 0.25, 0.75, 0.2557], ["Ga", 0.5, 0.0, 0.2557], ["Ga", 0.75, 0.25, 0.2557], ["Ga", 0.5, 0.5, 0.2557], ["Ga", 0.75, 0.75, 0.2557], ["As", 0.125, 0.375, 0.2131], ["As", 0.375, 0.125, 0.2131], ["As", 0.125, 0.875, 0.2131], ["As", 0.375, 0.625, 0.2131], ["As", 0.625, 0.375, 0.2131], ["As", 0.875, 0.125, 0.2131], ["As", 0.625, 0.875, 0.2131], ["As", 0.875, 0.625, 0.2131], ["Ga", 0.0, 0.25, 0.1705], ["Ga", 0.25, 0.0, 0.1705], ["Ga", 0.0, 0.75, 0.1705], ["Ga", 0.25, 0.5, 0.1705], ["Ga", 0.5, 0.25, 0.1705], ["Ga", 0.75, 0.0, 0.1705], ["Ga", 0.5, 0.75, 0.1705], ["Ga", 0.75, 0.5, 0.1705], ["As", 0.125, 0.125, 0.1279], ["As", 0.375, 0.375, 0.1279], ["As", 0.125, 0.625, 0.1279], ["As", 0.375, 0.875, 0.1279], ["As", 0.625, 0.125, 0.1279], ["As", 0.875, 0.375, 0.1279], ["As", 0.625, 0.625, 0.1279], ["As", 0.875, 0.875, 0.1279], ["Ga", 0.9996, 0.0001, 0.0852], ["Ga", 0.2479, 0.2508, 0.0864], ["Ga", 0.9987, 0.5044, 0.0841], ["Ga", 0.2565, 0.7471, 0.0828], ["Ga", 0.5057, 0.9963, 0.086], ["Ga", 0.7442, 0.2555, 0.088], ["Ga", 0.4944, 0.5084, 0.0831], ["Ga", 0.7478, 0.7529, 0.082], ["As", 0.1407, 0.384, 0.0418], ["As", 0.3692, 0.1138, 0.0464], ["As", 0.1431, 0.8917, 0.0439], ["As", 0.3826, 0.628, 0.0342], ["As", 0.6254, 0.3767, 0.0421], ["As", 0.8642, 0.1314, 0.0468], ["As", 0.6238, 0.8861, 0.0378], ["As", 0.8668, 0.6183, 0.0386], ["Ga", 0.9783, 0.2801, 0.0146], ["Ga", 0.288, 0.9941, 0.9903], ["Ga", 0.0312, 0.7375, 0.0149], ["Ga", 0.2503, 0.5046, 0.9889], ["Ga", 0.4835, 0.2496, 0.0104], ["Ga", 0.744, 0.0255, 0.9959], ["Ga", 0.4957, 0.7794, 0.9883], ["Ga", 0.7688, 0.4523, 0.9921], ["O", 0.4706, 0.8053, 0.7493], ["O", 0.8345, 0.8537, 0.9221], ["N", 0.6006, 0.6853, 0.4368], ["O", 0.1212, 0.1614, 0.8014], ["Si", 0.0589, 0.0379, 0.783], ["N", 0.4929, 0.9346, 0.6317], ["N", 0.0422, 0.7889, 0.6833], ["O", 0.2258, 0.3863, 0.7407], ["Si", 0.7466, 0.6811, 0.6271], ["Al", 0.2293, 0.097, 0.5477], ["Al", 0.2105, 0.3989, 0.6296], ["N", 0.3135, 0.054, 0.829], ["Si", 0.9446, 0.9185, 0.9446], ["O", 0.838, 0.3051, 0.7913], ["Al", 0.0391, 0.0686, 0.6309], ["O", 0.1315, 0.5457, 0.5186], ["N", 0.8236, 0.5459, 0.8112], ["Si", 0.4814, 0.785, 0.6288], ["N", 0.6234, 0.7459, 0.6079], ["Al", 0.3601, 0.7898, 0.7118], ["Si", 0.3488, 0.4269, 0.8285], ["O", 0.245, 0.7033, 0.7277], ["Al", 0.4432, 0.4191, 0.5055], ["Si", 0.4447, 0.9516, 0.584], ["N", 0.6386, 0.7814, 0.8283], ["Si", 0.2653, 0.9036, 0.4865], ["Al", 0.24, 0.912, 0.8442], ["N", 0.9666, 0.9243, 0.6152], ["N", 0.2874, 0.5323, 0.8595], ["Si", 0.1776, 0.4587, 0.7002], ["N", 0.7456, 0.3797, 0.4955], ["Si", 0.6619, 0.2934, 0.523], ["Si", 0.9869, 0.8765, 0.7224], ["O", 0.1321, 0.6282, 0.982], ["Si", 0.233, 0.1792, 0.8365], ["Al", 0.22, 0.8079, 0.5737], ["Al", 0.1212, 0.3171, 0.7777], ["Al", 0.9075, 0.9623, 0.8296], ["N", 0.5078, 0.4933, 0.6271], ["Al", 0.7681, 0.6878, 0.8353], ["O", 0.6051, 0.2065, 0.8879], ["N", 0.7142, 0.4693, 0.9396], ["Si", 0.0563, 0.2254, 0.6852], ["N", 0.7328, 0.6514, 0.892], ["Si", 0.5426, 0.0429, 0.6636], ["Al", 0.8971, 0.694, 0.5569], ["N", 0.3844, 0.8009, 0.584], ["O", 0.5835, 0.9624, 0.7059], ["Al", 0.74, 0.0232, 0.7068], ["N", 0.5629, 0.9428, 0.5525], ["N", 0.2801, 0.503, 0.6655], ["O", 0.5278, 0.5206, 0.4777], ["O", 0.3089, 0.9328, 0.7039], ["O", 0.0806, 0.5557, 0.7145], ["N", 0.5479, 0.9897, 0.845], ["N", 0.6793, 0.0867, 0.9461], ["O", 0.9588, 0.61, 0.9303], ["Si", 0.6364, 0.806, 0.5581], ["N", 0.7135, 0.1551, 0.5201], ["Si", 0.6162, 0.4726, 0.6643], ["Si", 0.1062, 0.6957, 0.7207], ["Si", 0.6248, 0.5838, 0.9273], ["O", 0.6595, 0.3794, 0.8373], ["Al", 0.6462, 0.2932, 0.7243], ["Si", 0.6137, 0.6406, 0.4853], ["N", 0.5206, 0.5218, 0.702], ["O", 0.0194, 0.7634, 0.5237], ["O", 0.4239, 0.4819, 0.7917], ["Si", 0.189, 0.6479, 0.8571], ["O", 0.7207, 0.5775, 0.6572], ["O", 0.9262, 0.4497, 0.8733], ["Al", 0.6056, 0.0386, 0.5124], ["O", 0.3533, 0.3582, 0.4686], ["N", 0.4188, 0.7123, 0.6657], ["Si", 0.6733, 0.9267, 0.8213], ["Al", 0.8465, 0.5247, 0.9096], ["O", 0.376, 0.8214, 0.8724], ["O", 0.0124, 0.0209, 0.9185], ["O", 0.9267, 0.2439, 0.5476], ["Al", 0.2135, 0.433, 0.54], ["O", 0.6163, 0.8757, 0.9058], ["N", 0.051, 0.6331, 0.835], ["O", 0.8915, 0.5471, 0.5415], ["O", 0.7544, 0.6188, 0.4901], ["N", 0.9412, 0.1757, 0.6573], ["N", 0.9147, 0.0719, 0.7869], ["N", 0.2178, 0.1155, 0.9588], ["O", 0.0123, 0.2431, 0.7369], ["Si", 0.4563, 0.0716, 0.8167], ["Al", 0.2958, 0.8229, 0.9183], ["N", 0.6263, 0.7076, 0.958], ["Si", 0.7125, 0.7769, 0.9221], ["Si", 0.7523, 0.4179, 0.8012], ["Si", 0.2931, 0.0712, 0.6984], ["N", 0.1133, 0.9393, 0.4758], ["Al", 0.3452, 0.2793, 0.755], ["N", 0.2764, 0.3043, 0.8088], ["Al", 0.3142, 0.1632, 0.6298], ["Si", 0.0786, 0.6758, 0.9384], ["O", 0.3132, 0.0203, 0.5098], ["N", 0.6813, 0.0899, 0.6582], ["O", 0.4844, 0.5635, 0.9151], ["Al", 0.4001, 0.6788, 0.5409], ["Si", 0.5528, 0.2979, 0.8529], ["N", 0.3671, 0.8654, 0.9651], ["Si", 0.5825, 0.1907, 0.9361], ["O", 0.0762, 0.9882, 0.7369], ["N", 0.3425, 0.8649, 0.4457], ["Si", 0.0395, 0.7707, 0.8094], ["N", 0.074, 0.9316, 0.8208], ["N", 0.9248, 0.4584, 0.46], ["N", 0.4146, 0.1238, 0.6702], ["O", 0.1188, 0.1387, 0.5884], ["N", 0.363, 0.504, 0.5468], ["Al", 0.517, 0.4641, 0.7515], ["N", 0.7866, 0.8218, 0.5547], ["O", 0.2112, 0.9458, 0.8974], ["N", 0.9262, 0.9994, 0.5314], ["N", 0.5591, 0.7086, 0.5266], ["O", 0.8568, 0.9235, 0.7118], ["Al", 0.0682, 0.269, 0.565], ["N", 0.8891, 0.6967, 0.6149], ["O", 0.899, 0.3654, 0.9795], ["O", 0.6679, 0.4208, 0.7604], ["N", 0.6863, 0.3456, 0.6736], ["O", 0.8926, 0.9636, 0.986], ["O", 0.3305, 0.3084, 0.6089], ["O", 0.0366, 0.8097, 0.9568], ["Si", 0.0424, 0.9172, 0.5199], ["Si", 0.3718, 0.4789, 0.9016], ["Si", 0.4193, 0.5596, 0.6656], ["O", 0.3475, 0.0659, 0.585], ["O", 0.6731, 0.9424, 0.7717], ["N", 0.1733, 0.1171, 0.666], ["O", 0.4694, 0.036, 0.7694], ["Al", 0.2894, 0.251, 0.9344], ["Al", 0.4499, 0.4059, 0.586], ["Si", 0.9641, 0.5074, 0.8305], ["Si", 0.1388, 0.6743, 0.4996], ["N", 0.7715, 0.9985, 0.8517], ["N", 0.2571, 0.7597, 0.5176], ["Si", 0.5407, 0.9252, 0.7512], ["O", 0.892, 0.7987, 0.8241], ["N", 0.1885, 0.6999, 0.9059], ["N", 0.4578, 0.2362, 0.9545], ["N", 0.0239, 0.7659, 0.7576], ["O", 0.1485, 0.9399, 0.5544], ["O", 0.1925, 0.2615, 0.5308], ["Si", 0.0071, 0.7857, 0.6329], ["O", 0.121, 0.742, 0.6058], ["N", 0.131, 0.666, 0.4492], ["Si", 0.8363, 0.5013, 0.4993], ["N", 0.2901, 0.4207, 0.9406], ["Si", 0.8632, 0.939, 0.5777], ["Si", 0.8471, 0.1271, 0.5432], ["O", 0.277, 0.1535, 0.7379], ["O", 0.4907, 0.306, 0.7399], ["O", 0.507, 0.2082, 0.8181], ["O", 0.1252, 0.4049, 0.5845], ["Si", 0.1535, 0.0707, 0.9151], ["Al", 0.666, 0.025, 0.8907], ["Si", 0.8747, 0.1954, 0.7622], ["N", 0.5332, 0.3314, 0.5423], ["N", 0.4329, 0.3723, 0.8693], ["Al", 0.7809, 0.2143, 0.6651], ["O", 0.041, 0.4179, 0.8033], ["O", 0.5626, 0.0278, 0.4648], ["N", 0.1967, 0.1917, 0.8862], ["N", 0.1127, 0.3551, 0.6707], ["Al", 0.5233, 0.834, 0.8628], ["N", 0.7651, 0.1768, 0.7278], ["O", 0.2099, 0.7641, 0.8254], ["O", 0.8004, 0.0671, 0.5856]]}, "structure_after_r2scan": {"lattice_angstrom": [[11.336, 0.0, 0.0], [0.0, 11.336, 0.0], [0.0, 0.0, 33.248]], "sites_fractional": [["Ga", 0.0361, 0.9807, 0.4283], ["Ga", 0.2809, 0.284, 0.4247], ["Ga", 0.0197, 0.5326, 0.4296], ["Ga", 0.2388, 0.7384, 0.4197], ["Ga", 0.4557, 0.951, 0.4304], ["Ga", 0.8076, 0.3227, 0.4414], ["Ga", 0.525, 0.5318, 0.4182], ["Ga", 0.7142, 0.7361, 0.4096], ["As", 0.1268, 0.385, 0.3869], ["As", 0.377, 0.1234, 0.3884], ["As", 0.1288, 0.8712, 0.376], ["As", 0.3705, 0.6199, 0.3794], ["As", 0.6419, 0.3734, 0.3885], ["As", 0.8884, 0.1327, 0.3995], ["As", 0.6114, 0.8937, 0.3801], ["As", 0.8786, 0.6301, 0.3821], ["Ga", 0.0029, 0.2482, 0.3453], ["Ga", 0.2548, 0.0091, 0.3402], ["Ga", 0.9956, 0.7502, 0.338], ["Ga", 0.2476, 0.496, 0.3392], ["Ga", 0.5047, 0.2505, 0.3439], ["Ga", 0.7563, 0.0105, 0.3435], ["Ga", 0.4993, 0.7507, 0.3394], ["Ga", 0.7513, 0.4996, 0.341], ["As", 0.125, 0.125, 0.2984], ["As", 0.375, 0.375, 0.2984], ["As", 0.125, 0.625, 0.2984], ["As", 0.375, 0.875, 0.2984], ["As", 0.625, 0.125, 0.2984], ["As", 0.875, 0.375, 0.2984], ["As", 0.625, 0.625, 0.2984], ["As", 0.875, 0.875, 0.2984], ["Ga", 0.0, 0.0, 0.2557], ["Ga", 0.25, 0.25, 0.2557], ["Ga", 0.0, 0.5, 0.2557], ["Ga", 0.25, 0.75, 0.2557], ["Ga", 0.5, 0.0, 0.2557], ["Ga", 0.75, 0.25, 0.2557], ["Ga", 0.5, 0.5, 0.2557], ["Ga", 0.75, 0.75, 0.2557], ["As", 0.125, 0.375, 0.2131], ["As", 0.375, 0.125, 0.2131], ["As", 0.125, 0.875, 0.2131], ["As", 0.375, 0.625, 0.2131], ["As", 0.625, 0.375, 0.2131], ["As", 0.875, 0.125, 0.2131], ["As", 0.625, 0.875, 0.2131], ["As", 0.875, 0.625, 0.2131], ["Ga", 0.0, 0.25, 0.1705], ["Ga", 0.25, 0.0, 0.1705], ["Ga", 0.0, 0.75, 0.1705], ["Ga", 0.25, 0.5, 0.1705], ["Ga", 0.5, 0.25, 0.1705], ["Ga", 0.75, 0.0, 0.1705], ["Ga", 0.5, 0.75, 0.1705], ["Ga", 0.75, 0.5, 0.1705], ["As", 0.125, 0.125, 0.1279], ["As", 0.375, 0.375, 0.1279], ["As", 0.125, 0.625, 0.1279], ["As", 0.375, 0.875, 0.1279], ["As", 0.625, 0.125, 0.1279], ["As", 0.875, 0.375, 0.1279], ["As", 0.625, 0.625, 0.1279], ["As", 0.875, 0.875, 0.1279], ["Ga", 0.0014, 0.9964, 0.085], ["Ga", 0.2513, 0.2461, 0.0867], ["Ga", 0.999, 0.501, 0.0842], ["Ga", 0.2585, 0.743, 0.083], ["Ga", 0.5072, 0.9935, 0.0861], ["Ga", 0.7481, 0.2501, 0.0873], ["Ga", 0.4956, 0.5046, 0.0834], ["Ga", 0.7489, 0.7491, 0.082], ["As", 0.1385, 0.3748, 0.043], ["As", 0.3645, 0.103, 0.0469], ["As", 0.1403, 0.8819, 0.0437], ["As", 0.3787, 0.6176, 0.0349], ["As", 0.6216, 0.3678, 0.0428], ["As", 0.864, 0.1208, 0.0456], ["As", 0.6183, 0.8742, 0.0385], ["As", 0.8625, 0.6092, 0.0388], ["Ga", 0.9798, 0.2683, 0.0143], ["Ga", 0.2823, 0.9756, 0.9913], ["Ga", 0.0272, 0.7259, 0.0158], ["Ga", 0.2449, 0.4875, 0.9897], ["Ga", 0.4789, 0.2392, 0.0109], ["Ga", 0.7398, 0.0084, 0.9967], ["Ga", 0.4898, 0.7611, 0.9893], ["Ga", 0.7641, 0.4387, 0.9933], ["O", 0.4541, 0.7735, 0.7509], ["O", 0.8253, 0.8315, 0.924], ["N", 0.5903, 0.6768, 0.438], ["O", 0.1083, 0.1349, 0.8032], ["Si", 0.0457, 0.0113, 0.7846], ["N", 0.4765, 0.9075, 0.6339], ["N", 0.0259, 0.761, 0.6846], ["O", 0.212, 0.359, 0.7419], ["Si", 0.7311, 0.6543, 0.6285], ["Al", 0.2147, 0.0788, 0.5499], ["Al", 0.1963, 0.3748, 0.6308], ["N", 0.3001, 0.0276, 0.831], ["Si", 0.9348, 0.8957, 0.9468], ["O", 0.8258, 0.278, 0.793], ["Al", 0.0245, 0.0442, 0.6321], ["O", 0.1183, 0.5288, 0.519], ["N", 0.8112, 0.518, 0.813], ["Si", 0.466, 0.7581, 0.6302], ["N", 0.6083, 0.7206, 0.6091], ["Al", 0.344, 0.7611, 0.7131], ["Si", 0.3364, 0.4007, 0.8297], ["O", 0.2295, 0.6731, 0.7286], ["Al", 0.4308, 0.4052, 0.5058], ["Si", 0.4286, 0.9274, 0.5864], ["N", 0.6256, 0.7534, 0.83], ["Si", 0.2527, 0.889, 0.4882], ["Al", 0.2264, 0.8863, 0.8461], ["N", 0.952, 0.8998, 0.6165], ["N", 0.2769, 0.5066, 0.861], ["Si", 0.1632, 0.4317, 0.7014], ["N", 0.7343, 0.3592, 0.4944], ["Si", 0.6493, 0.2752, 0.5225], ["Si", 0.9727, 0.8486, 0.7241], ["O", 0.1255, 0.6104, 0.9844], ["Si", 0.2204, 0.1535, 0.8379], ["Al", 0.204, 0.7868, 0.5747], ["Al", 0.1072, 0.2896, 0.779], ["Al", 0.8952, 0.9341, 0.8306], ["N", 0.4935, 0.4658, 0.6286], ["Al", 0.7562, 0.6611, 0.8364], ["O", 0.5933, 0.1773, 0.8882], ["N", 0.7051, 0.4452, 0.9411], ["Si", 0.0422, 0.1991, 0.6866], ["N", 0.7248, 0.6282, 0.8939], ["Si", 0.5279, 0.0141, 0.6659], ["Al", 0.8819, 0.6732, 0.5577], ["N", 0.3686, 0.7772, 0.5857], ["O", 0.5674, 0.9297, 0.7074], ["Al", 0.7233, 0.9934, 0.7103], ["N", 0.5473, 0.9219, 0.5551], ["N", 0.2657, 0.4769, 0.667], ["O", 0.5138, 0.5073, 0.4775], ["O", 0.2932, 0.9046, 0.7058], ["O", 0.0643, 0.5266, 0.7161], ["N", 0.5361, 0.9629, 0.8461], ["N", 0.6745, 0.0654, 0.9467], ["O", 0.9495, 0.586, 0.933], ["Si", 0.6221, 0.7853, 0.56], ["N", 0.6989, 0.1362, 0.5226], ["Si", 0.602, 0.4437, 0.6656], ["Si", 0.0903, 0.6669, 0.7217], ["Si", 0.6171, 0.5607, 0.9286], ["O", 0.647, 0.3506, 0.8384], ["Al", 0.6318, 0.2651, 0.7257], ["Si", 0.6002, 0.6262, 0.4859], ["N", 0.507, 0.4942, 0.7033], ["O", 0.0059, 0.7457, 0.5244], ["O", 0.4121, 0.456, 0.7933], ["Si", 0.177, 0.6215, 0.8588], ["O", 0.7052, 0.5496, 0.6581], ["O", 0.9161, 0.4231, 0.8754], ["Al", 0.5884, 0.021, 0.5157], ["O", 0.3382, 0.3439, 0.4698], ["N", 0.4048, 0.6849, 0.6671], ["Si", 0.6607, 0.8982, 0.8222], ["Al", 0.8383, 0.501, 0.9113], ["O", 0.3633, 0.7975, 0.874], ["O", 0.0024, 0.0016, 0.9227], ["O", 0.9108, 0.2251, 0.55], ["Al", 0.1985, 0.4146, 0.5407], ["O", 0.6052, 0.8523, 0.9077], ["N", 0.0388, 0.6056, 0.8372], ["O", 0.8774, 0.5271, 0.5417], ["O", 0.74, 0.5997, 0.4908], ["N", 0.9268, 0.1483, 0.6595], ["N", 0.9024, 0.0459, 0.7887], ["N", 0.2112, 0.0962, 0.9604], ["O", 0.9989, 0.2166, 0.7384], ["Si", 0.4423, 0.0428, 0.8179], ["Al", 0.2849, 0.8003, 0.92], ["N", 0.6187, 0.6846, 0.9597], ["Si", 0.7033, 0.7547, 0.9233], ["Si", 0.7396, 0.3903, 0.8023], ["Si", 0.278, 0.0432, 0.7], ["N", 0.1004, 0.9251, 0.4775], ["Al", 0.3307, 0.2518, 0.7559], ["N", 0.2637, 0.2783, 0.8101], ["Al", 0.3009, 0.1398, 0.6323], ["Si", 0.0695, 0.6522, 0.9403], ["O", 0.2995, 0.0048, 0.5121], ["N", 0.6668, 0.06, 0.6614], ["O", 0.4776, 0.54, 0.9156], ["Al", 0.3859, 0.6589, 0.542], ["Si", 0.5396, 0.2693, 0.8534], ["N", 0.3589, 0.8448, 0.9665], ["Si", 0.579, 0.1712, 0.9371], ["O", 0.0622, 0.9605, 0.7387], ["N", 0.3316, 0.8534, 0.4476], ["Si", 0.0288, 0.743, 0.8111], ["N", 0.0608, 0.9051, 0.8224], ["N", 0.9127, 0.444, 0.4596], ["N", 0.4003, 0.0962, 0.6725], ["O", 0.1028, 0.1181, 0.5897], ["N", 0.3489, 0.4851, 0.5479], ["Al", 0.5036, 0.437, 0.7527], ["N", 0.7721, 0.8018, 0.5562], ["O", 0.1975, 0.9221, 0.8996], ["N", 0.911, 0.9801, 0.533], ["N", 0.5447, 0.6896, 0.5279], ["O", 0.8424, 0.8959, 0.7142], ["Al", 0.0533, 0.2493, 0.5666], ["N", 0.8732, 0.6725, 0.6158], ["O", 0.8978, 0.3578, 0.9816], ["O", 0.6543, 0.3929, 0.7618], ["N", 0.6723, 0.317, 0.6752], ["O", 0.8831, 0.9324, 0.9894], ["O", 0.3162, 0.284, 0.6101], ["O", 0.0294, 0.7883, 0.9579], ["Si", 0.0282, 0.8994, 0.5212], ["Si", 0.3643, 0.4554, 0.9025], ["Si", 0.4057, 0.5322, 0.667], ["O", 0.3325, 0.0427, 0.5876], ["O", 0.6587, 0.913, 0.7725], ["N", 0.1597, 0.0908, 0.6673], ["O", 0.4541, 0.004, 0.771], ["Al", 0.2824, 0.2299, 0.9351], ["Al", 0.4353, 0.3836, 0.5865], ["Si", 0.9518, 0.48, 0.8322], ["Si", 0.1266, 0.6579, 0.5002], ["N", 0.7594, 0.9697, 0.8522], ["N", 0.2442, 0.7425, 0.5186], ["Si", 0.525, 0.893, 0.7526], ["O", 0.8808, 0.7702, 0.8259], ["N", 0.1792, 0.6743, 0.9077], ["N", 0.4543, 0.2182, 0.9556], ["N", 0.0117, 0.7381, 0.7591], ["O", 0.1346, 0.92, 0.5557], ["O", 0.1776, 0.2419, 0.5323], ["Si", 0.9914, 0.7604, 0.634], ["O", 0.1063, 0.7191, 0.6068], ["N", 0.1208, 0.6529, 0.4498], ["Si", 0.8231, 0.4829, 0.4991], ["N", 0.2851, 0.3996, 0.9425], ["Si", 0.8488, 0.9182, 0.5792], ["Si", 0.8323, 0.1079, 0.5452], ["O", 0.2626, 0.1248, 0.7398], ["O", 0.4763, 0.2791, 0.7413], ["O", 0.4922, 0.18, 0.8189], ["O", 0.1116, 0.3855, 0.5857], ["Si", 0.1436, 0.0494, 0.9174], ["Al", 0.6545, 0.0015, 0.891], ["Si", 0.8609, 0.1678, 0.7638], ["N", 0.5215, 0.3156, 0.5422], ["N", 0.4214, 0.3456, 0.8705], ["Al", 0.7664, 0.1842, 0.6674], ["O", 0.0284, 0.3905, 0.8051], ["O", 0.5468, 0.0177, 0.4678], ["N", 0.1864, 0.1684, 0.8877], ["N", 0.0994, 0.3278, 0.6719], ["Al", 0.5114, 0.8083, 0.8645], ["N", 0.75, 0.1489, 0.73], ["O", 0.1953, 0.7382, 0.8274], ["O", 0.7872, 0.0467, 0.5877]]}, "definitions": "The barrier for holes is the channel's valence edge less the insulator's, and that for electrons is the insulator's conduction edge less the channel's. By our own rule, the glass's valence edge passes over one filled level for every 20 anions, which in oxides usually puts it 0.2 to 0.7 eV under the highest, and with nitrogen can put it further. Its conduction edge passes over up to as many empty levels that are spread over fewer than ten atoms.", "run_times": ["r²SCAN and HSE06 on the channel's crystal in our DFT code (8 atoms): 46 s on 16 vCPUs (Intel Xeon).", "melt, quench and vibrations of the glass with PET-MAD, 6 runs (122 atoms): 2,355 to 3,455 s each on 4 vCPUs (AMD EPYC).", "r²SCAN relaxation of the glass in our DFT code, 6 runs (122 atoms): 114 to 512 s each on 16 vCPUs (AMD EPYC, Intel Xeon).", "levels of the glass in our DFT code, once with HSE06 and twice with dielectric-dependent PBE0, 6 runs (122 atoms): 150 to 488 s each on 16 vCPUs (AMD EPYC, Intel Xeon).", "melt and quench of the insulator on the channel with PET-MAD, 10 runs (261 atoms): 711 to 1,678 s each on 16 vCPUs (AMD EPYC, Intel Xeon).", "r²SCAN relaxation of the stack in our DFT code, 10 runs (261 atoms): 189 to 531 s each on 16 vCPUs (AMD EPYC, Intel Xeon)."]}